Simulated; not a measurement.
{"formula": "Zr2CoIr3Si4", "space_group": "P-4m2", "property": "optical response and colour of a metal", "method": {"name": "r²SCAN", "program": "dft", "known_error": "In our tests on 21 metals, its reflectance near 633 nm missed the measured one by 4 percentage points in the median, but by 19 to 28 in copper, TiN and AuAl₂, and in an earlier test by 38 in VN."}, "notes": ["The spectrum is that of independent particles, without local fields or spin–orbit coupling. The free electrons' damping isn't calculated, but taken as 0.1 eV. The transitions between bands are smeared by 0.1 eV, and their lifetimes, which would smooth peaks and dips, are left out.", "A reflectance is a flat surface's at normal incidence, and the colour is that of its mirror reflection in daylight. They and ε are means over polarisations. The film is free-standing and has that mean ε, and the sunlight is AM1.5G. The sphere is far smaller than the wavelength, and a value for a range is a mean over photon energy.", "The lowest plasmon is taken as the first energy at which ε₁ rises through zero with an ε₂ under 2, or under 5 if that zero is sharp. The strongest peak of energy loss can lie far higher. Over 8 eV ε₁ often grazes zero, so the plasmon can be many eV wide, and another zero could have counted. Its energy hasn't been tested against measurement.", "The remaining notes are on the crystal's structure and ground state.", "r²SCAN puts the magnetic metals Cr, Fe and Co too low in energy beside many of their compounds, so one that has been made can seem unstable, most of all where that element is among its competing phases."], "structure": {"cell": {"a": 3.882, "c": 10.109}, "sites": [["Zr", "2g", 0, 0.5, 0.2286], ["Co", "1a", 0, 0, 0], ["Ir", "1b", 0.5, 0.5, 0], ["Ir", "2g", 0, 0.5, 0.637], ["Si", "1c", 0.5, 0.5, 0.5], ["Si", "1d", 0, 0, 0.5], ["Si", "2g", 0, 0.5, 0.8685]], "relaxed_in": "r²SCAN", "starting_structure": "a calculated one from the Alexandria database"}, "values": {"unscreened_plasma_energy_of_free_electrons_eV": 3.74, "least_unscreened_plasma_energy_over_polarisations_eV": 2.96, "polarisation_of_plasmon_and_onset": "across c", "lowest_plasmon_eV": 21.42, "interband_onset_eV": null, "reflectance_percent": {"450 nm": 51, "550 nm": 50, "633 nm": 55, "650 nm": 56}, "permittivity_at_633_nm": {"ε1": 1.4, "ε2": 21}, "interband_ε2": {"0.5 eV": 56, "0.75 eV": 34, "1 eV": 24, "1.25 eV": 22, "1.5 eV": 22, "2 eV": 20, "3 eV": 14, "5 eV": 8.6}, "colour_CIELAB": {"L*": 77, "a*": 2, "b*": 0, "C*": 2}, "sunlight_absorbed_by_an_opaque_piece_percent": 45, "daylight_through_a_10_nm_film_percent": 24, "width_of_hyperbolic_range_eV": 0.0, "absorption_of_a_small_sphere_in_water_um2_per_um3": {"400 to 700 nm": 14, "700 to 1350 nm": 5.1}, "mean_interband_ε2_from_800_to_2500_nm": 29}, "ground_state": {"method": "r²SCAN", "program": "dft", "energy_above_hull_meV_per_atom": 54, "magnetic_order": "none"}, "notes_on_the_results": {"notes": ["The free electrons' plasma energy is 3.74 eV (4.1 across c and 3.0 along c). The plasmon is given for light polarised across c, where the crystal conducts best. That polarisation's ε₁ first rises through zero at 1.01 eV, but with an ε₂ of 20 that is too damped to count as a plasmon. The lowest zero that is sharp, or has little loss, is the plasmon at 21.42 eV.", "Up to 8 eV, the mean ε₂ of the transitions between bands has a local peak of 26 at 1.7 eV. For light polarised across c, the ε₂ of the transitions between bands is already over 1 at 0.3 eV, the lowest energy that is looked at, so no onset is given. A clear window, in which it stays under 1 just above the plasmon, is looked for only where the plasmon lies under 5 eV.", "At 633 nm, by axis, ε is 5.2 + 22i across c and −6.1 + 18i along c. Depending on the polarisation, it reflects 52% across c and 59% along c, a contrast of 7 points.", "The absorption of a small sphere of it in water has no strong, clear peak between 0.5 and 5 eV, but rises to 47 μm² per μm³ by 5 eV. The sphere's plasmon needs ε₁ near −3.5 and a small ε₂.", "From 1.18 eV to 2.77 eV, ε₁ is negative for one polarisation and positive for another, and that is the widest of several such stretches. But to count as hyperbolic it has to be larger in size than ε₂ in both, and no such range is 0.05 eV wide. Within that stretch it comes nearest at 1.75 eV, where ε is 9.1 + 26i across c and −8.2 + 25i along c."]}, "run_times": {"this_property": ["r²SCAN single point with independent-particle optics (10 atoms, 384 k-points, 192-point k-mesh for the optics, 133 bands, k·p interpolation between the k-points): 72 s on 4 vCPUs (AMD EPYC)."]}}